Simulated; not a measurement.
{"formula": "CuPaSn2S5", "space_group": "Cmc2_1", "property": "Mössbauer parameters", "of": {"nucleus": "119Sn"}, "method": {"name": "r²SCAN+rVV10", "program": "dft", "known_error": "In our tests its isomer shifts missed 27 measured ones by 0.12 mm/s on average, and its splittings were typically a quarter off, and too large for tin(II)."}, "notes": ["The parameters are for atoms at rest. Velocities are for the γ ray of 23.87 keV. The splitting has the sign of eQVzz, for the excited level's tabulated quadrupole moment Q of −132 mb (Stone, IAEA, INDC(NDS)-0833, 2021). A site's number counts its element's sites in the structure's order.", "The isomer shift is against CaSnO₃ or SnO₂, from the density at the nucleus by a straight line that is fitted to the measured shifts of 27 sites. How well it ranks similar crystals hasn't been tested.", "Spin–orbit coupling is left out, which can move the gradients at and beside Pa and Sn. In our tests it moved some heavy elements' by next to nothing, and Bi's in Bi₂Se₃ by over half.", "The remaining notes are on the crystal's structure and ground state.", "Few compounds of Pa have been made, so a missing competing phase is likelier than usual.", "r²SCAN+rVV10 puts Cu's and Ag's filled d levels too high, so such a compound's gap is typically 0.6 to 1.1 eV too narrow, and can close.", "With spin–orbit coupling a gap in r²SCAN+rVV10 is usually too narrow, so it needn't be nearer the real one than the gap without."], "values": {"sites": {"Sn1": {"isomer_shift_mm_per_s": 3.69, "quadrupole_splitting_mm_per_s": -0.84, "Vzz_1e21_V_per_m2": 9.72, "asymmetry": 0.53, "Vzz_axis": "at 82° to its shortest bond (to S)"}, "Sn2": {"isomer_shift_mm_per_s": 3.4, "quadrupole_splitting_mm_per_s": -1.44, "Vzz_1e21_V_per_m2": 16.5, "asymmetry": 0.58, "Vzz_axis": "at 82° to its shortest bond (to S)"}}, "mean_isomer_shift_mm_per_s": 3.54}, "structure": {"cell": {"a": 3.973, "b": 17.651, "c": 12.042}, "sites": [["Cu", "4a", 0, 0.0703, 0], ["Pa", "4a", 0, 0.2961, 0.4274], ["Sn", "4a", 0, 0.3821, 0.8012], ["Sn", "4a", 0, 0.4131, 0.1702], ["S", "4a", 0, 0.0081, 0.1667], ["S", "4a", 0, 0.1446, 0.4452], ["S", "4a", 0, 0.1931, 0.0693], ["S", "4a", 0, 0.2254, 0.7826], ["S", "4a", 0, 0.4449, 0.401]], "relaxed_in": "r²SCAN+rVV10", "starting_structure": "a calculated one from the Alexandria database"}, "ground_state": {"method": "r²SCAN+rVV10", "program": "dft", "energy_above_hull_meV_per_atom": 29, "magnetic_order": "none"}, "notes_on_the_results": {"notes": ["By Löwdin's projections, Sn1's valence shell holds 1.87 s and 1.60 p electrons, of which the p orbital along the axis of Vzz holds 0.48 electrons, and the two across it 0.56 each on average; Sn2's valence shell holds 1.81 s and 1.70 p electrons, of which the p orbital along the axis of Vzz holds 0.48 electrons, and the two across it 0.61 each on average. These counts move charge from anions to cations, so they compare only between sites with like neighbours, and to about 0.03 electron. In our tests an imbalance of under 0.2 electron followed the gradient poorly. In a few test crystals an s electron was worth about +3.6 mm/s of shift, and a p electron −0.4."]}, "run_times": {"this_property": ["r²SCAN+rVV10 single point with electric field gradients (18 atoms, 120 k-points): 23 s on 16 vCPUs (AMD EPYC).", "r²SCAN+rVV10 single point (18 atoms, 120 k-points): 26 s on 16 vCPUs (AMD EPYC).", "Together these used 13 vCPU-minutes."]}}